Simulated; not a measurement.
{"formula": "Ba3Au2Sn4", "space_group": "C2/m", "property": "orbital make-up of the electronic states", "method": {"name": "r²SCAN, with Löwdin's projections of the states", "program": "our DFT code", "known_error": "In our tests on 61 crystals, our DFT code and VASP agreed within 0.05 eV on a centre and 1 point on a share nine times in ten, but another choice of orbitals often changes a share by 10 to 60% of itself, and typically moves a centre by 0.1 eV, or by 0.3 for an early metal's d and 0.7 for a metal's p."}, "notes": ["Our DFT code projects the states on free atoms' orbitals, made orthogonal by Löwdin's method, and our own script averages over energy, so counts and shares are approximate.", "A shell's centre is the mean energy of the middle 80% of its filled states, over all its element's atoms, and its marks are the means around their 10% and 90% points. Its count includes its share of the bonds, so a formally empty shell has one too.", "Energies are from the Fermi level, and states are counted down to −12 eV, or −17 for Ba 5p, Sn 5s and Sn 5p. A shell may have gaps between its marks, so its centre is a mean and needn't be a level. Weight in a distant band can pull a mark far out, and the centre too.", "Densities of states are of both spins, and are converged to about 5%, except beside narrow peaks and in dips. Those at the Fermi level are averaged over about 0.1 eV, so beside a steep edge they take in its tail.", "The rest of the states lies in shells that aren't named, such as most elements' outer s, or in no orbital, as between the atoms. Most metals' empty p shells aren't projected on, so their neighbours' counts and shares take in part of that weight.", "The empty d shell of Ba is projected on for the shares, and not for the counts.", "The d shell of Ba is wide enough to take in part of the neighbours' states, so its weight at the Fermi level can be too high.", "These states are calculated without spin–orbit coupling, which would split Au 5d, Ba 5p and Sn 5p."], "caution": "The crystal's structure or ground state is in some doubt; see the notes after the results.", "values": {"filled_shells": {"Ba 5p": {"electrons_per_atom": 6.0, "centre_eV": -13.85, "lower_mark_eV": -14.0, "upper_mark_eV": -13.7}, "Au 5d": {"electrons_per_atom": 9.7, "centre_eV": -4.52, "lower_mark_eV": -5.3, "upper_mark_eV": -3.8}, "Sn 5s": {"electrons_per_atom": 1.6, "centre_eV": -7.2, "lower_mark_eV": -8.9, "upper_mark_eV": -2.7}, "Sn 5p": {"electrons_per_atom": 3.4, "centre_eV": -2.07, "lower_mark_eV": -5.9, "upper_mark_eV": -0.4}}, "states_at_the_fermi_level_per_eV_per_atom": 0.51, "mean_states_per_eV_per_atom_in_ranges_from_the_fermi_level": {"−1.5 to 0 eV": 0.61, "−0.3 to 0 eV": 0.5, "0 to 0.3 eV": 0.47, "0 to 1.5 eV": 0.4}, "shares_at_the_fermi_level_percent": {"Sn 5p": 49, "Ba 5d": 38, "Au 5d": 5, "Sn 5s": 1, "the rest": 8}, "states_at_the_fermi_level_per_eV_per_atom_of_its_element": {"Ba 5d": 0.57, "Au 5d": 0.1, "Sn 5s": 0.011, "Sn 5p": 0.56}}, "structure": {"cell": {"a": 13.093, "b": 4.778, "c": 9.697, "beta": 98.08}, "sites": [["Ba", "2a", 0, 0, 0], ["Ba", "4i", 0.3343, 0, 0.3383], ["Au", "4i", 0.3949, 0, 0.7194], ["Sn", "4i", 0.0562, 0, 0.3833], ["Sn", "4i", 0.2762, 0, 0.928]], "relaxed_in": "r²SCAN", "starting_structure": "a calculated one from the Alexandria database"}, "ground_state": {"method": "r²SCAN", "program": "our DFT code", "energy_above_hull_meV_per_atom": 4, "magnetic_order": "none"}, "notes_on_the_results": {"notes": ["Within 1.5 eV of the Fermi level the density of states, per eV and atom and averaged over about 0.1 eV, is highest (0.72) at −0.40 eV. It stays above half of that from −2.33 to +0.28 eV, which reaches beyond those 1.5 eV. Within 1.5 eV of the Fermi level it is lowest (0.19) at +0.55 eV.", "The remaining notes are on the crystal's structure and ground state.", "The crystal's relaxation moved far from the starting structure."]}, "run_times": {"this_property": ["Our DFT code, r²SCAN single point with density of states, 2 runs (9 atoms, 256 k-points, 1,575-point k-mesh for the density of states): 62 to 65 s each on 16 vCPUs (AMD EPYC).", "Of these, the runs added for the analysis of the shells (methods run: r²SCAN) used 17 vCPU-minutes.", "Of these, the runs added for the analysis of the Fermi level (methods run: r²SCAN) used 17 vCPU-minutes.", "A calculation may also rest on runs that weren't added for it."]}}